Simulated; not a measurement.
{"formula": "ZnAl2SeS3", "space_group": "P1", "property": "piezoelectric response", "method": {"name": "r²SCAN, from the Berry phases and stresses of strained cells, the Born charges and the vibrations at Γ, at 0 K", "program": "dft", "known_error": "In our tests of r²SCAN on three crystals like wurtzite, d₃₃ was 2 to 20% from the measured one, and a soft crystal's coefficients, or those whose electrons' and atoms' parts largely cancel, can be much further off."}, "notes": ["The coefficients are the independent ones of one domain, in Voigt's notation, with x along a and y in the plane of a and b. e is for a held strain, and d for a free crystal. Both change sign in the inverted crystal.", "The remaining notes are on the crystal's structure and ground state.", "The gap in r²SCAN is typically 20 to 30% too narrow, by our tests."], "caution": "Some of these results are doubtful; see the notes after them.", "structure": {"cell": {"a": 5.372, "b": 5.39, "c": 6.426, "alpha": 113.88, "beta": 114.01, "gamma": 90.69}, "sites": [["Zn", "1a", 0, 0, 0], ["Al", "1a", 0.5086, 0.491, 0.0001], ["Al", "1a", 0.7641, 0.2562, 0.5094], ["Se", "1a", 0.3849, 0.8654, 0.2738], ["S", "1a", 0.1333, 0.1308, 0.7469], ["S", "1a", 0.6261, 0.6108, 0.747], ["S", "1a", 0.875, 0.3784, 0.2555]], "relaxed_in": "r²SCAN", "starting_structure": "a calculated one from the Open Quantum Materials Database"}, "values": {"largest_longitudinal_e_C_per_m2": 0.2, "largest_longitudinal_d_pC_per_N": 2.1, "largest_shear_d_pC_per_N": 3.5, "size_of_hydrostatic_d_pC_per_N": 0.3, "largest_longitudinal_g_mV_m_per_N": 32.0, "largest_thickness_coupling_k2_percent": 0.5, "largest_shear_thickness_coupling_k2_percent": 0.8, "largest_clamped_film_e31f_C_per_m2": 0.16, "largest_harvesting_figure_GPa": 0.36, "e_C_per_m2": {"e11": 0.01, "e12": 0.02, "e13": 0.03, "e14": -0.13, "e15": -0.01, "e16": 0.0, "e21": 0.01, "e22": 0.0, "e23": 0.01, "e24": -0.01, "e25": -0.13, "e26": 0.0, "e31": 0.0, "e32": -0.02, "e33": 0.0, "e34": 0.01, "e35": 0.02, "e36": -0.14}, "d_pC_per_N": {"d11": 0.1, "d12": 0.0, "d13": 0.1, "d14": -2.9, "d15": -0.2, "d16": 0.0, "d21": 0.1, "d22": -0.1, "d23": 0.1, "d24": -0.3, "d25": -3.1, "d26": 0.1, "d31": 0.2, "d32": -0.4, "d33": 0.2, "d34": 0.2, "d35": 0.4, "d36": -3.4}}, "ground_state": {"method": "r²SCAN", "program": "dft", "energy_above_hull_meV_per_atom": 8, "magnetic_order": "none"}, "notes_on_the_results": {"notes": ["Elastic constants, with the atoms free and no field: C₁₁ = 73.1, C₁₂ = 35.2, C₁₃ = 39.9, C₂₂ = 71.8, C₂₃ = 39.6, C₃₃ = 78.5, C₄₄ = 43.5, C₅₅ = 43.4 and C₆₆ = 42.1 GPa, among others.", "The longitudinal e is largest in size along (x, y, z) = (−0.57, −0.57, 0.59), at −0.20 C/m². Of that, +0.59 comes from the electrons with the atoms held, and −0.79 from the atoms' shifts.", "A plate's most nearly longitudinal thickness vibration has a coupling k² of up to 0.5%, with the plate's normal along (x, y, z) = (−0.58, −0.58, 0.57). Along it, the static permittivity with the cell held is 7.4, and the stiffness against stretching is 114 GPa. A shear thickness vibration's k² is up to 0.8%, with the normal along (x, y, z) = (0.03, −0.69, 0.72). Its motion is along (x, y, z) = (1.00, −0.01, −0.02), with an e of 0.15 C/m² in size and a stiffness at zero field of 42.1 GPa. The static permittivity along that normal is 7.6.", "In a film that its substrate holds in the plane, the transverse coefficient e₃₁,f, which is the charge on its faces for a stretch in the plane, is up to 0.16 C/m² in size, with the film's normal along (x, y, z) = (0.03, 0.00, 1.00). With that normal, e₃₁,f is −0.16 C/m² for a stretch along (x, y, z) = (0.69, 0.72, −0.02), against +0.13 for one across that. Of the −0.16, +0.52 comes from the electrons with the atoms held, and −0.68 from the atoms' shifts. The harvesting figure e₃₁,f²/ε is up to 0.36 GPa, with the normal along (x, y, z) = (0.00, 0.03, 1.00), where the film's relative permittivity is 7.7.", "In size, the largest longitudinal d is 2.1 pC/N, along (x, y, z) = (−0.57, −0.57, 0.58). The largest voltage coefficient g of a plate with electrodes on its faces, which is d over the free crystal's permittivity, both along its normal, is 32.0 mV m/N, along (x, y, z) = (−0.57, −0.57, 0.58). The largest shear coefficient of any cut is 3.5 pC/N in size, with the field along (x, y, z) = (0.00, −0.68, 0.73), and the shear in a plane that contains the field. The hydrostatic coefficient, which is the polarisation that an equal pressure on all sides gives, is 0.3 pC/N in size.", "The electrons' and the atoms' parts largely cancel, so e and the figures that follow from it are rough."]}, "run_times": {"this_property": ["r²SCAN DFPT Γ-point phonons, permittivity and Born charges with their ground state (7 atoms, 72 k-points, further k-points of its own for the field's response): 20 s on 16 vCPUs (AMD EPYC).", "r²SCAN single point with Berry-phase polarisation, 13 runs (7 atoms, 100 k-points): 14 to 20 s each on 4 vCPUs (AMD EPYC), summing to 3.8 min.", "Together these used 21 vCPU-minutes."]}}